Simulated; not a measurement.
{"formula": "CeHf2MoO8", "space_group": "Cmmm", "property": "band gap", "method": {"name": "HSE06, without phonons or spin–orbit coupling", "program": "dft", "known_error": "In our one test on a magnet of a 4d or 5d metal HSE06's gap was about 2 eV wider than the measured one, and in 44 magnetic insulators of 3d metals it missed by 0.7 eV on average."}, "notes": ["Whether the gap is direct is judged in the zone of the magnetic cell, which is twice as large as the crystal's primitive cell and folds its bands.", "An atomic sphere holds only a third to three quarters of a 4d or 5d ion's spin.", "The remaining notes are on the crystal's structure and ground state.", "The gap in r²SCAN+U may be too narrow, but a U on Mo or W can also open a gap in a crystal that is really a metal.", "r²SCAN+U can choose the wrong magnetic order, or give one to a crystal that really has none."], "caution": "Some of these results are doubtful; see the notes after them.", "structure": {"cell": {"a": 6.911, "b": 6.924, "c": 6.557}, "sites": [["Ce", "2a", 0, 0, 0], ["Hf", "4l", 0, 0.5, 0.2564], ["Mo", "2d", 0, 0, 0.5], ["O", "4i", 0, 0.3188, 0], ["O", "4j", 0, 0.2975, 0.5], ["O", "8o", 0.2014, 0, 0.272]], "relaxed_in": "r²SCAN+U (U = 1 eV on Ce and 2.7 eV on Mo)", "starting_structure": "a calculated one from the Alexandria database"}, "values": {"band_gap_eV": 1.7, "gap_type": "indirect", "least_direct_gap_eV": 1.75, "band_gap_with_spin_orbit_eV": null, "sizes_of_the_largest_moments_within_atomic_spheres_μB": {"Mo": 1.08}}, "ground_state": {"method": "r²SCAN+U", "program": "dft", "energy_above_hull_meV_per_atom": 114, "band_gap_eV": 1.24, "band_gap_with_spin_orbit_eV": 1.18, "magnetic_order": "antiferromagnetic"}, "notes_on_the_results": {"notes": ["HSE06 can hold up moments and open a false gap in a compound of a 4d or 5d metal that is really a metal, as many ruthenates and molybdates are.", "HSE06 with spin–orbit coupling isn't set up here for magnets. The change that the coupling makes in r²SCAN+U would leave a gap of 1.64 eV, but what it does to this partly filled shell there needn't hold in HSE06."]}, "run_times": {"this_property": ["HSE06 single point with band energies, 2 runs (24 atoms, 30 k-points, bands at 6 k-points, spin-polarised): 8.0 to 16 min each on 16 vCPUs (Intel Xeon).", "PBEsol+U single point, 2 runs (24 atoms, 12 k-points, spin-polarised): 9 to 12 s each on 4 vCPUs (AMD EPYC).", "PBEsol+U search for the lowest filling of the orbitals (24 atoms, 12 k-points, spin-polarised, light settings): 63 s on 4 vCPUs (AMD EPYC).", "Together these used 6.4 vCPU-hours."]}}